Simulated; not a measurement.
{"formula": "CdPtCl6", "space_group": "P-31c", "property": "spin–orbit splittings at the band edges", "method": {"name": "r²SCAN with spin–orbit coupling", "program": "dft", "known_error": "In our tests on 11 semiconductors with no atom heavier than tellurium, r²SCAN's split-off energies were typically 5% under the measured ones (in Carrier and Wei, arXiv:cond-mat/0403409), while its gaps are usually too narrow, and its spin splittings have had only one test against measurement (Sakano et al., arXiv:1205.3005)."}, "notes": ["The bands, and so the gap, were made self-consistent with spin–orbit coupling, with no atom moved.", "The crystal has an inversion, which with time reversal keeps every level twofold, so no band's spins are split.", "Coordinates of k are in the reciprocal axes of the conventional cell.", "The remaining notes are on the crystal's structure and ground state.", "In our tests on compounds of Rh, Ir, Pd, Pt or Au with oxygen or a halogen, the gap in r²SCAN+rVV10 was typically 30 to 50% narrower than HSE06's, which may itself be too wide."], "values": {"r²SCAN_gap_without_the_coupling_eV": 2.31, "r²SCAN_gap_with_the_coupling_eV": 2.31, "valence_top_at": "near k = (0.25, 0.25, 0.5)", "conduction_bottom_at": "near k = (0.46, −0.21, 0.33)", "valence_spin_splitting_meV": 0, "valence_spin_splitting_coefficient_α_eV_Å": 0, "conduction_spin_splitting_meV": 0, "conduction_spin_splitting_coefficient_α_eV_Å": 0}, "structure": {"cell": {"a": 6.354, "c": 11.331}, "sites": [["Cd", "2a", 0, 0, 0.25], ["Pt", "2c", "1/3", "2/3", 0.25], ["Cl", "12i", 0.0357, 0.3687, 0.1295]], "relaxed_in": "r²SCAN+rVV10", "starting_structure": "a guess, made by putting other elements into another crystal's structure, and relaxing or resizing it with learned potentials"}, "ground_state": {"method": "r²SCAN+rVV10", "program": "dft", "energy_above_hull_meV_per_atom": 0, "magnetic_order": "none"}, "notes_on_the_results": {"notes": ["Without the coupling, neither edge is a threefold level that lies clear of the other bands, so no split-off energy is given."]}, "run_times": {"this_property": ["r²SCAN single point, 2 runs (16 atoms): 6 s (32 k-points) and 28 s (144 k-points) on 4 vCPUs.", "r²SCAN single point with band energies, 3 runs (16 atoms, 32 k-points): from 6 s (bands at 40 k-points) to 18 s (bands at 54 k-points) on 16 vCPUs, summing to 33 s.", "r²SCAN+SOC single point with band energies (16 atoms, 32 k-points, with a search for the band edges over many further k-points): 8 s on 16 vCPUs (AMD EPYC).", "Together these used 13 vCPU-minutes."]}}